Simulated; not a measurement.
{"material": "Hf0.5Zr0.5O2 with Ca on 3.12% of the cation sites and compensating vacancies on 1.56% of the O sites, as a (001) film at +2% biaxial strain", "wanted": "its permittivity, stiffness and piezoelectric constants", "series": ["Hf0.5Zr0.5O2 with 1 X on cation sites and 1 anion vacancy, in a cell of 32 formula units, as a (001) film at +2% strain: the element X changes", "Hf0.5Zr0.5O2 with 1 Ca on cation sites and 1 anion vacancy, in a cell of 32 formula units, as a (001) film: the strain changes", "Fluorite oxides with 1 Ca on cation sites and 1 anion vacancy, in a cell of 32 formula units, as a (001) film at +2% strain: the host changes", "Hf0.5Zr0.5O2 with n Ca on cation sites and n anion vacancies, in a cell of 32 formula units, as a (001) film at +2% strain: the number n changes"], "method": "Plane-wave PAW DFT in our DFT code, at 0 K, in a neutral periodic cell of 32 formula units, Zr16Hf15CaO63, with a smooth cutoff centred at 570 eV (510 in HSE06). Structures were searched with the learned potential PET-MAD, and relaxed on the forces of r²SCAN+rVV10. The cations are in one fixed quasi-random arrangement. Vacancies and guest anions are on the lowest sites that a search of each stress-free phase found. The search for the tetragonal phase leans against forms in which Hf and Zr lose their eighth bond, so such a form can lie lower. The film is a bulk cell with no surfaces, whose plane is held at this strain from the same composition's stress-free polar phase (positive is tensile). It can stretch and shear out of that plane. The other phases are clamped to that plane, each in the lowest of the orientations that fit it best. One that wasn't found may last in an orientation that fits less well. Values in r²SCAN, PBEsol and LDA are each relaxed again in that functional, on its own lattice. Gaps are between the last filled and the first empty level on four k-points that include Γ, after a search for lower electronic states, and HSE06's are on the r²SCAN+rVV10 structures. Optical permittivities and Born charges are by perturbation theory, on k-points that our DFT code refines. The ions' harmonic response, the stiffness and the Berry phases are by finite differences on the k-point (¼, ¼, ¼).", "definitions": "Permittivities are relative and at fixed strain, stiffnesses are at fixed field, and piezoelectric constants are the proper ones. All are those of one domain, with no part from moving walls, hopping defects or a change of phase. Axes 1, 2 and 3 are x, y and z, which lie along or near each cell's a, b and c. In the polar phase a is the long axis, and c points along the polarisation as counted from the fluorite structure. The tetragonal phase has a cell like the fluorite's, and its fourfold axis is that of its largest shift, which is usually a. d33f is along the normal of the film, with the plane across it clamped. A mean is a third of the trace. Stiffnesses are the slopes of the stress in the strained state, and C13 is that of σ3. The effective polar frequency is that at which one vibration with all the Born charges' strength would give the ions' part of the permittivity. The shifts are means along axis 3, for a field or a strain along it, and linearity is tested only there. Coordinations are Hoppe's effective ones.", "known_errors": ["Mean errors of r²SCAN+rVV10 against measurements at room temperature, with marks that were set beforehand: monoclinic and polar fluorites' static permittivity, 17% on 4 values (mark 25%); bulk yttria-stabilised zirconia's static permittivity, 21% on 4 values (mark 20%) and 44% on 1 change with doping, which misses; doped tetragonal and cubic films' static permittivity, 41% on 6 values (mark 25%), which misses; yttria-stabilised zirconia's optical permittivity, 9% on 1 value (mark 10%).", "For HfO2 and its alloys alone, the sizes were off by these amounts: static permittivity −31 to +145% (8 values).", "For ZrO2 and its alloys alone, the sizes were off by these amounts: static permittivity −11 to +27% (6 values); optical permittivity +9% (1 value).", "Laboratories differ by up to about half on these permittivities. Stiffnesses, piezoelectric constants, strained films and uncompensated vacancies weren't checked against measurements.", "Against denser k-meshes, in one or two doped cells, the semilocal permittivities, stiffnesses and e33 moved by 0.2% at most, and the shears' e by under 2%, but the one k-point splits tetragonal HfO2's two equal principal values by up to 6%.", "In 16 polar cells VASP, along our DFT code's patterns of shifts, differed on average by 2.9% in the ions' part of ε33, 3.7% in e33 and 0.6% in C33.", "In 3 doped hafnias, the standard deviation between two or three quasi-random arrangements was 0 to 2% in the monoclinic phase's mean static permittivity, 1 to 5% in the polar one's, 18 to 39% in the tetragonal one's and 7 to 43% in e33.", "In 5 doped zirconias, the standard deviation between two or three quasi-random arrangements was 0 to 1% in the monoclinic phase's mean static permittivity, 1 to 10% in the polar one's, 2 to 7% in the tetragonal one's and 3 to 32% in e33."], "phases": {"polar orthorhombic (Pca2₁)": {"mean_static_permittivity": {"r²SCAN+rVV10": 25.4, "r²SCAN": 26.5, "PBEsol": 26.9, "LDA": 24.9}, "static_permittivity_normal_to_the_film": {"r²SCAN+rVV10": 26.6, "r²SCAN": 28.0, "PBEsol": 27.6, "LDA": 25.4}, "static_permittivity_11_22_33": {"r²SCAN+rVV10": [21.3, 28.2, 26.6], "r²SCAN": [21.6, 30.0, 28.0], "PBEsol": [22.7, 30.3, 27.6], "LDA": [21.6, 27.7, 25.4]}, "mean_optical_permittivity": {"r²SCAN+rVV10": 4.83, "r²SCAN": 4.79, "PBEsol": 5.25, "LDA": 5.26}, "e33_C_per_m2": {"r²SCAN+rVV10": -1.99, "r²SCAN": -1.96, "PBEsol": -1.91, "LDA": -2.0}, "e31_C_per_m2": {"r²SCAN+rVV10": -2.67, "r²SCAN": -3.25, "PBEsol": -2.6, "LDA": -1.93}, "e32_C_per_m2": {"r²SCAN+rVV10": -1.92, "r²SCAN": -2.05, "PBEsol": -1.86, "LDA": -1.68}, "e15_C_per_m2": {"r²SCAN+rVV10": -0.5, "r²SCAN": -0.62, "PBEsol": -0.52, "LDA": -0.38}, "e24_C_per_m2": {"r²SCAN+rVV10": 0.46, "r²SCAN": 0.41, "PBEsol": 0.5, "LDA": 0.55}, "d33f_pm_per_V": {"r²SCAN+rVV10": -5.72, "r²SCAN": -5.65, "PBEsol": -5.71, "LDA": -5.78}, "C11_C22_C33_GPa": {"r²SCAN+rVV10": [262, 361, 350], "r²SCAN": [213, 354, 350], "PBEsol": [256, 346, 336], "LDA": [315, 369, 347]}, "C23_C13_C12_GPa": {"r²SCAN+rVV10": [109, 77, 81], "r²SCAN": [106, 60, 61], "PBEsol": [107, 79, 81], "LDA": [116, 102, 109]}, "C44_C55_C66_GPa": {"r²SCAN+rVV10": [82, 67, 99], "r²SCAN": [80, 56, 92], "PBEsol": [77, 63, 94], "LDA": [82, 76, 106]}, "gap_eV": {"r²SCAN+rVV10": 3.91, "r²SCAN": 3.99, "PBEsol": 3.53, "LDA": 3.47, "HSE06": 5.05}, "lattice_constants_A": {"r²SCAN+rVV10": [5.358, 5.146, 5.025], "r²SCAN": [5.374, 5.157, 5.042], "PBEsol": [5.35, 5.14, 5.015], "LDA": [5.303, 5.101, 4.969]}, "what_explains_them_in_r²SCAN+rVV10": {"angles_deg": [89.9, 90.1, 90.0], "volume_per_cation_site_A3": 34.63, "density_g_per_cm3": 7.769, "by_element": {"Ca": {"coordination": 5.9, "bond_A": 2.321, "bader_charge_e": 1.59, "mean_born_charge_e": 2.53, "shift_against_O_pm_per_MV_per_cm": 1.0, "shift_against_O_pm_per_percent_of_strain": -2.32}, "Hf": {"coordination": 6.5, "bond_A": 2.139, "bader_charge_e": 2.73, "mean_born_charge_e": 5.21, "shift_against_O_pm_per_MV_per_cm": 0.91, "shift_against_O_pm_per_percent_of_strain": -1.34}, "Zr": {"coordination": 6.5, "bond_A": 2.154, "bader_charge_e": 2.69, "mean_born_charge_e": 5.29, "shift_against_O_pm_per_MV_per_cm": 0.98, "shift_against_O_pm_per_percent_of_strain": -1.36}, "O": {"coordination": 3.3, "bond_A": 2.149, "bader_charge_e": -1.36, "mean_born_charge_e": -2.63}}, "mean_stress_in_the_plane_GPa": 8.1, "anions'_mean_polar_shift_A": 0.254, "vacancies'_and_guest_anions'_sites": [{"what": "anion vacancy", "bonded_sites": ["Ca", "Hf", "Zr"], "nearest_dopant_A": 2.1}], "effective_polar_frequency_per_cm": 282, "ions'_part_of_the_permittivity_33": {"linear": 21.9, "between fields of ±1 MV/cm": 21.9}, "with_the_ions_clamped": {"e33_C_per_m2": 0.55, "C33_GPa": 411}, "ions'_part_of_e33_C_per_m2": {"linear": -2.55, "between strains of ±0.5%": -2.55}}}, "tetragonal (P4₂/nmc)": {"not_found": "It relaxed to a structure nearer to the monoclinic phase. It ended 0.09 Å rms from the pure monoclinic phase, with 0 atoms over 0.7 Å from its sites, and 10% of the way to the tetragonal phase."}, "monoclinic (P2₁/c)": {"orientation": "It has its long axis (when stress-free) in the film's plane and its twofold axis in the film's plane.", "mean_static_permittivity": {"r²SCAN+rVV10": 18.2, "r²SCAN": 18.7, "PBEsol": 19.1, "LDA": 18.1}, "static_permittivity_normal_to_the_film": {"r²SCAN+rVV10": 20.5, "r²SCAN": 20.9, "PBEsol": 21.6, "LDA": 20.5}, "static_permittivity's_principal_values": {"r²SCAN+rVV10": [15.4, 18.7, 20.6], "r²SCAN": [15.8, 19.2, 21.0], "PBEsol": [16.2, 19.6, 21.6], "LDA": [15.3, 18.5, 20.5]}, "mean_optical_permittivity": {"r²SCAN+rVV10": 4.65, "r²SCAN": 4.63, "PBEsol": 5.04, "LDA": 5.05}, "gap_eV": {"r²SCAN+rVV10": 4.2, "r²SCAN": 4.27, "PBEsol": 3.76, "LDA": 3.7, "HSE06": 5.32}, "lattice_constants_A": {"r²SCAN+rVV10": [5.358, 5.146, 5.146], "r²SCAN": [5.374, 5.157, 5.159], "PBEsol": [5.35, 5.14, 5.142], "LDA": [5.303, 5.101, 5.102]}, "what_explains_them_in_r²SCAN+rVV10": {"angles_deg": [90.1, 99.6, 90.0], "volume_per_cation_site_A3": 34.97, "density_g_per_cm3": 7.693, "by_element": {"Ca": {"coordination": 5.9, "bond_A": 2.269, "bader_charge_e": 1.57, "mean_born_charge_e": 2.53, "shift_against_O_pm_per_MV_per_cm": 0.55}, "Hf": {"coordination": 6.6, "bond_A": 2.122, "bader_charge_e": 2.72, "mean_born_charge_e": 5.15, "shift_against_O_pm_per_MV_per_cm": 0.59}, "Zr": {"coordination": 6.6, "bond_A": 2.137, "bader_charge_e": 2.68, "mean_born_charge_e": 5.23, "shift_against_O_pm_per_MV_per_cm": 0.61}, "O": {"coordination": 3.4, "bond_A": 2.134, "bader_charge_e": -1.35, "mean_born_charge_e": -2.59}}, "mean_stress_in_the_plane_GPa": -0.2, "vacancies'_and_guest_anions'_sites": [{"what": "anion vacancy", "bonded_sites": ["Ca", "Hf", "Zr"], "nearest_dopant_A": 2.1}], "effective_polar_frequency_per_cm": 346, "ions'_part_of_the_permittivity_33": {"linear": 15.7, "between fields of ±1 MV/cm": 15.7}}}}, "changes": {"from": "Hf0.5Zr0.5O2 with Ca on 3.12% of the cation sites and compensating vacancies on 1.56% of the O sites, as a (001) film at 0% biaxial strain", "the polar phase's static permittivity normal to the film": {"r²SCAN+rVV10": 1.9, "r²SCAN": 2.6, "PBEsol": 2.0, "LDA": 1.2, "methods_agree_on_the_sign": "yes"}, "the polar phase's e33, in C/m²": {"r²SCAN+rVV10": -0.61, "r²SCAN": -0.75, "PBEsol": -0.63, "LDA": -0.52, "methods_agree_on_the_sign": "yes"}, "the polar phase's d33 with its plane clamped, in pm/V": {"r²SCAN+rVV10": -2.13, "r²SCAN": -2.51, "PBEsol": -2.23, "LDA": -1.92, "methods_agree_on_the_sign": "yes"}}, "r²SCAN+rVV10_structure_of_the_polar_phase": {"cell_A": [[10.716, 0.0, 0.0], [0.0, 10.292, 0.0], [-0.009, 0.024, 10.049]], "fractional_positions": {"Ca": "0.9873 0.9897 0.9952", "Hf": "0.9835 0.9913 0.5005; 0.0144 0.7579 0.2486; 0.9815 0.4973 0.5036; 0.0143 0.2578 0.7471; 0.7339 0.7590 0.5001; 0.7305 0.2551 0.4998; 0.5177 0.7567 0.7499; 0.5152 0.7578 0.2507; 0.4886 0.4957 0.9981; 0.4838 0.4932 0.4978; 0.5164 0.2578 0.7489; 0.2631 0.9889 0.2530; 0.2348 0.7564 0.0000; 0.2323 0.7576 0.4998; 0.2522 0.2621 0.9897", "Zr": "0.0142 0.7584 0.7519; 0.9850 0.4893 0.9969; 0.0087 0.2670 0.2692; 0.7677 0.9929 0.7496; 0.7666 0.9912 0.2489; 0.7374 0.7592 0.0024; 0.7635 0.4915 0.7510; 0.7640 0.4950 0.2486; 0.7338 0.2545 0.0002; 0.4846 0.9898 0.0006; 0.4831 0.9898 0.5020; 0.5141 0.2563 0.2506; 0.2620 0.9873 0.7556; 0.2654 0.4956 0.7457; 0.2644 0.4931 0.2467; 0.2361 0.2547 0.4993", "O": "0.8599 0.8524 0.8698; 0.8876 0.8577 0.6231; 0.8625 0.8598 0.3782; 0.8781 0.8431 0.1308; 0.9332 0.5885 0.8217; 0.8176 0.5939 0.5725; 0.9318 0.5924 0.3249; 0.8161 0.5857 0.0687; 0.8624 0.3558 0.8756; 0.8876 0.3593 0.6251; 0.8604 0.3586 0.3784; 0.8939 0.3558 0.1274; 0.9239 0.0984 0.8052; 0.8146 0.0895 0.5628; 0.9358 0.0908 0.3189; 0.8170 0.0992 0.0802; 0.6108 0.8909 0.8762; 0.6367 0.8884 0.6256; 0.6102 0.8887 0.3766; 0.6345 0.8924 0.1263; 0.6806 0.6558 0.8225; 0.5678 0.6557 0.5720; 0.6819 0.6582 0.3229; 0.5677 0.6568 0.0760; 0.6111 0.3918 0.8743; 0.6375 0.3890 0.6250; 0.6103 0.3910 0.3761; 0.6396 0.3895 0.1252; 0.6760 0.1560 0.8235; 0.5662 0.1556 0.5743; 0.6799 0.1572 0.3241; 0.5623 0.1563 0.0736; 0.3653 0.8556 0.8775; 0.3857 0.8565 0.6279; 0.3611 0.8558 0.3770; 0.3879 0.8584 0.1273; 0.4336 0.5936 0.8225; 0.3188 0.5930 0.5699; 0.4314 0.5910 0.3200; 0.3173 0.5874 0.0693; 0.3676 0.3605 0.8685; 0.3904 0.3576 0.6205; 0.3594 0.3588 0.3706; 0.3927 0.3595 0.1192; 0.4235 0.0984 0.8288; 0.3152 0.0917 0.5772; 0.4281 0.0914 0.3250; 0.3027 0.0923 0.0768; 0.1227 0.8791 0.8716; 0.1353 0.8927 0.6233; 0.1106 0.8896 0.3766; 0.1429 0.8803 0.1316; 0.1815 0.6509 0.8262; 0.0700 0.6559 0.5751; 0.1830 0.6557 0.3252; 0.0715 0.6461 0.0794; 0.1166 0.3875 0.8773; 0.1392 0.3885 0.6257; 0.1101 0.3974 0.3785; 0.1394 0.3544 0.1268; 0.1695 0.1487 0.8411; 0.0662 0.1590 0.5705; 0.1763 0.1545 0.3213"}}, "run_times": ["one phase's search with PET-MAD, and its r²SCAN+rVV10 relaxations in our DFT code, 3 runs (95 atoms): 472 to 673 s each on 4 vCPUs (AMD EPYC).", "one phase's search with PET-MAD, and its r²SCAN+rVV10 relaxations in our DFT code, 3 runs (95 atoms): 590 to 1,316 s each on 8 vCPUs (AMD EPYC).", "one phase's r²SCAN+rVV10 relaxations in our DFT code as a clamped film, with starts and steps from PET-MAD, 3 runs (95 atoms): 172 to 316 s each on 8 vCPUs (AMD EPYC).", "r²SCAN+rVV10 relaxations and responses to fields and strains, for 2 phases, in our DFT code (95 atoms): 2,393 s on 16 vCPUs (AMD EPYC).", "the phases relaxed again in r²SCAN, in our DFT code, with steps from PET-MAD (95 atoms): 193 s on 8 vCPUs (AMD EPYC).", "r²SCAN relaxations and responses to fields and strains, for 2 phases, in our DFT code (95 atoms): 1,439 s on 16 vCPUs (AMD EPYC).", "the phases relaxed again in PBEsol, in our DFT code, with steps from PET-MAD (95 atoms): 133 s on 8 vCPUs (AMD EPYC).", "PBEsol relaxations and responses to fields and strains, for 2 phases, in our DFT code (95 atoms): 728 s on 16 vCPUs (AMD EPYC).", "the phases relaxed again in LDA, in our DFT code, with steps from PET-MAD (95 atoms): 154 s on 8 vCPUs (AMD EPYC).", "LDA relaxations and responses to fields and strains, for 2 phases, in our DFT code (95 atoms): 1,138 s on 16 vCPUs (Intel Xeon).", "HSE06 single points in our DFT code, with a search for lower electronic states (95 atoms): 24 s on one H200."]}